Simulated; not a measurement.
{"formula": "Na2PbCl6", "space_group": "R-3", "property": "one free layer's structure and bands, and the energy to peel it off the crystal", "method": {"name": "r²SCAN+rVV10, with HSE06 for the gap that is marked so", "program": "dft", "known_error": "In our tests its exfoliation energies lay within the wide scatter of measurements for three crystals and 35% under the one measurement for a fourth, the gaps of 11 monolayers were on average a fifth narrower than tunnelling spectra give on a substrate (which itself narrows them), and the ionisation energies of three dichalcogenides were within 0.15 eV of the usual values on a substrate, so that with the narrow gaps their affinities came out 0.4 to 0.6 eV too large, while wide-gap BN's ionisation energy was 1.5 eV too small. Those tests were all without HSE06."}, "notes": ["The layer's other figures leave out spin–orbit coupling.", "The shortest contact between the crystal's layers is Cl–Cl.", "The layer was relaxed with about 14 Å of vacuum between its images, keeping its symmetry, and wasn't tested for distortions or unstable vibrations. Its cell is converged to about 0.3% by its stress, with any steps made between relaxations in fixed cells.", "The space group and the ground state are the bulk crystal's, as are the sizes of the errors in the later notes, though their warnings about the method hold for the layer too.", "The remaining notes are on the crystal's structure and ground state.", "The gap of a halide in r²SCAN+rVV10 is typically 25 to 35% too narrow, by our tests."], "caution": "Some of these results are doubtful; see the notes after them.", "values": {"exfoliation_energy_meV_per_Å2": 9.9, "exfoliation_energy_meV_per_atom": 45, "layer_band_gap_eV": 2.46, "layer_gap_is_direct": null, "layer_least_direct_gap_eV": 2.51, "layer_least_direct_gap_at": "M", "layer_band_gap_hse06_eV": 3.32, "layer_band_gap_with_spin_orbit_eV": 2.48, "layer_ionisation_energy_eV": 8.59, "layer_electron_affinity_eV": 6.13, "layer_magnetic_order": "none", "layer_thickness_between_outermost_nuclei_Å": 2.9, "layer_strain_when_freed_percent": 0.0, "layer_spacing_in_the_crystal_Å": 5.75, "shortest_contact_between_layers_Å": 3.66}, "structure": {"free_layer": {"layer_group_in_its_standard_setting": "p-31m", "cell": {"a": 6.847, "b": 6.847, "gamma": 120.0}, "columns": ["element", "x", "y", "height_Å"], "atoms": [["Na", 0.3333, 0.6667, 0.0], ["Na", 0.6667, 0.3333, 0.0], ["Pb", 0.0, 0.0, 0.0], ["Cl", 0.0, 0.6939, -1.451], ["Cl", 0.3061, 0.3061, -1.451], ["Cl", 0.6939, 0.0, -1.451], ["Cl", 0.0, 0.3061, 1.451], ["Cl", 0.3061, 0.0, 1.451], ["Cl", 0.6939, 0.6939, 1.451]], "relaxed_in": "r²SCAN+rVV10"}, "bulk_crystal": {"cell": {"a": 6.847, "c": 17.263}, "sites": [["Na", "6c", 0, 0, 0.3221], ["Pb", "3a", 0, 0, 0], ["Cl", "18f", 0.0213, 0.317, 0.0838]], "relaxed_in": "r²SCAN+rVV10", "starting_structure": "a calculated one, made by putting other elements into a structure from the Materials Project or the Crystallography Open Database and relaxing it with the learned potential PET-OMat"}}, "ground_state": {"method": "r²SCAN+rVV10", "program": "dft", "energy_above_hull_meV_per_atom": 21, "magnetic_order": "none"}, "notes_on_the_results": {"notes": ["The layer's gap comes out indirect, with its valence top at M and its conduction bottom at Γ, but by under 0.1 eV, too little for the method to settle.", "In HSE06, by the DFT code, at the same positions and without spin–orbit coupling, the layer's gap is 3.32 eV, direct or nearly so. The crystal's gap in HSE06 is 2.91 eV.", "In the DFT code's r²SCAN+rVV10, the layer's gap is 2.48 eV with spin–orbit coupling and 2.46 eV without."]}, "run_times": {"this_property": ["r²SCAN+rVV10 single point, 11 runs (9 atoms): from 7 s to 18 s (both of those: 80 k-points) on 4 vCPUs (Intel Xeon), summing to 2.2 min.", "r²SCAN+rVV10 relaxation in a fixed cell (9 atoms, 16 k-points, cell with vacuum, 5 steps): 22 s on 4 vCPUs (Intel Xeon).", "r²SCAN+rVV10 single point with band energies, 4 runs (9 atoms, 16 k-points, cell with vacuum): from 7 s (bands at 35 k-points) to 17 s (bands at 28 k-points) on 16 vCPUs (Intel Xeon), summing to 47 s.", "HSE06 single point with band energies (9 atoms, 32 k-points, bands at 3 k-points, cell with vacuum): 16 s on 32 vCPUs (AMD EPYC).", "HSE06 single point (9 atoms, 50 k-points): 5 s on 16 vCPUs (AMD EPYC).", "r²SCAN+rVV10+SOC single point with band energies (9 atoms, 12 k-points, bands at 8 k-points, cell with vacuum): 6 s on 16 vCPUs (AMD EPYC).", "Together these used 34 vCPU-minutes."]}}